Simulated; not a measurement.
{"formula": "PbWO4", "space_group": "I4_1/a", "property": "the elastic constants, and the bulk, shear and Young's moduli", "method": {"name": "small strains, starting from the crystal as relaxed in revPBE", "program": "our DFT code", "run_in": "revPBE", "as_run": ["Our DFT code strained the relaxed crystal, in revPBE."], "in_general": "The cell is strained slightly along each independent direction, its atoms are relaxed, and the elastic constants are read from the stresses, in the ground state's own method and magnetic order. The moduli are Hill's means for a dense polycrystal at 0 K. They say how a perfect crystal gives at first, and nothing of when it yields or breaks. Our DFT code, VASP or ABINIT gives the forces and stresses, and our own scripts fit the constants to them. Outside our DFT code they also relax the atoms, and they correct VASP's stress for its cutoff."}, "notes": ["Our DFT code strained the relaxed crystal, in revPBE."], "structure": {"origin_choice": 2, "cell": {"a": 5.591, "c": 12.489}, "sites": [["Pb", "4a", 0, 0.25, 0.125], ["W", "4b", 0, 0.25, 0.625], ["O", "16f", 0.1333, 0.0165, 0.7047]], "relaxed_in": "revPBE", "starting_structure": "a measured one from the Crystallography Open Database"}, "values": {"bulk_modulus_in_GPa": 57, "shear_modulus_in_GPa": 19, "Young's_modulus_in_GPa": 51}, "notes_on_the_results": {"notes": ["Elastic constants in GPa (atoms relaxed under strains of about 1%, x along a and y in the plane of a and b): C₁₁ = 86.8, C₁₂ = 50.5, C₁₃ = 42.3, C₃₃ = 74.2, C₄₄ = 17.6, C₆₆ = 26.6, C₁₆ = −8.3.", "A polycrystal, by Hill's mean: bulk modulus 57.2 GPa, shear modulus 19.0 GPa, Young's modulus 51.4 GPa, Poisson's ratio 0.35."]}, "run_times": {"this_calculation": ["Our DFT code, revPBE relaxation in a fixed cell for the elastic constants, 4 runs (12 atoms, 128 k-points): from 27 s (6 steps) to 53 s (7 steps) on 16 vCPUs, summing to 2.9 min.", "Our DFT code, revPBE relaxation in a fixed cell for the elastic constants (12 atoms, 128 k-points, 1 step): 5 s on 4 vCPUs (Intel Xeon).", "Together these used 46 vCPU-minutes."]}}